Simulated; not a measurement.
{"material": "amorphous Si₈₉Y₁₁ oxide", "nominal_atomic_percent": {"O": 66.04, "Si": 30.22, "Y": 3.74}, "how_its_cells_were_made": "The learned potential PET-MAD-S 1.6 cooled 6 melts of about 101 atoms (starting temperature 4200 to 4500 K) at 92 to 99 K/ps, with its pressure corrected to DFT's, to 45% of their starting temperature, and then to 300 K in a few ps. VASP, in r²SCAN+rVV10 without spin, then relaxed each glass's atoms and volume at 0 K. Springs kept the hot anions from pairing. So fast a quench leaves more disorder than a real glass has, and the composition may really crystallise or unmix.", "cell": "Number 1 of 6. One cell's values scatter about the glass's.", "atoms_in_the_cell": {"O": 66, "Si": 30, "Y": 4}, "structure": {"method": "A learned potential's quench, last relaxed in r²SCAN+rVV10 by our DFT code.", "cubic_cell_side_angstrom": 11.313, "positions_angstrom": {"O": [[10.1, 2.05, 1.65], [7.79, 9.25, 4.87], [8.14, 8.8, 0.13], [6.64, 0.31, 4.91], [6.86, 4.47, 0.33], [1.42, 2.64, 1.45], [5.26, 6.08, 1.34], [5.17, 1.26, 9.41], [4.99, 2.41, 4.2], [1.55, 6.71, 4.25], [9.87, 1.44, 8.96], [3.5, 10.72, 9.72], [8.41, 1.03, 6.82], [3.38, 0.79, 7.32], [4.97, 11.3, 0.56], [11.28, 3.31, 10.31], [1.18, 1.77, 8.62], [0.61, 9.03, 6.49], [3.11, 7.12, 0.79], [5.02, 7.92, 8.05], [9.7, 5.54, 7.74], [3.25, 7.95, 5.99], [0.56, 5.13, 0.97], [5.6, 4.66, 5.35], [5.31, 8.45, 10.56], [6.34, 4.11, 2.87], [3.94, 2.3, 2.01], [7.77, 6.17, 2.28], [8.73, 9.78, 2.51], [1.76, 9.31, 4.21], [0.31, 2.16, 3.77], [2.83, 8.22, 9.49], [2.72, 4.01, 3.67], [1.02, 9.99, 8.94], [7.95, 10.71, 8.88], [5.74, 9.95, 3.23], [8.3, 2.37, 11.09], [1.57, 2.49, 6.15], [10.39, 9.83, 4.49], [4.34, 6.08, 10.03], [10.52, 8.14, 8.49], [1.82, 9.91, 0.13], [5.38, 9.64, 5.99], [7.91, 5.78, 4.86], [10.18, 10.58, 7.58], [7.52, 1.57, 2.19], [0.81, 0.12, 5.45], [8.45, 6.79, 9.29], [11.14, 5.99, 9.91], [6.98, 5.67, 7.32], [7.4, 2.75, 5.05], [0.23, 0.66, 10.81], [9.4, 4.77, 0.02], [10.01, 5.01, 3.4], [5.8, 7.22, 5.63], [9.46, 7.54, 3.72], [2.74, 1.32, 4.09], [10.64, 9.62, 0.6], [0.65, 0.17, 1.98], [8.77, 0.03, 0.47], [7.87, 4.14, 9.23], [5.89, 1.83, 6.98], [3.83, 7.94, 3.44], [3.33, 4.32, 0.45], [3.58, 3.02, 8.01], [3.14, 1.74, 10.95]], "Si": [[0.49, 10.74, 0.53], [8.13, 3.93, 10.82], [6.6, 5.86, 5.77], [4.62, 1.71, 7.94], [4.34, 7.64, 9.54], [9.05, 9.83, 0.93], [0.57, 9.87, 5.11], [8.17, 5.42, 8.33], [9.1, 9.09, 3.91], [4.24, 0.57, 10.56], [4.77, 8.18, 6.42], [7.11, 1.45, 5.99], [2.31, 2.05, 7.53], [11.26, 9.45, 7.88], [3.49, 2.66, 3.57], [6.17, 3.54, 4.36], [2.59, 7.89, 4.44], [3.9, 5.84, 0.3], [2.91, 2.8, 0.81], [11.0, 4.77, 11.03], [6.6, 5.22, 1.72], [11.27, 1.81, 9.68], [2.29, 9.69, 9.89], [6.36, 10.01, 4.74], [8.66, 1.51, 1.09], [8.85, 6.05, 3.54], [10.13, 6.65, 8.89], [0.27, 1.74, 2.18], [1.33, 1.51, 4.88], [9.05, 0.29, 8.14]], "Y": [[0.84, 5.1, 3.1], [4.62, 8.44, 1.63], [7.27, 8.84, 9.59], [5.67, 0.73, 2.5]]}}, "density": {"method": "The volume that VASP's r²SCAN+rVV10 gave after the learned potential's quench.", "known_error": "It was 4% from the measured density (root mean square) in 45 oxide glasses and dense films.", "g_per_cm3": 2.59}, "thermal_conductivity": {"method": "Calculated by the harmonic theory of Allen and Feldman, in r²SCAN+rVV10 without spin, by our plane-wave PAW DFT code. That relaxed the cell's atoms again at its volume, to 0.003 eV/Å, and found its force constants by perturbation theory, at 500 eV and Γ. They were interpolated to 4×4×4 wavevectors, with the long-ranged forces of the Born charges. A mode's diffusivity sums its couplings to the others by the heat flux, and we gave that sum's delta function a Gaussian's standard deviation of 1.4 meV, which is four spacings of the lower half of the modes. The modes have Bose–Einstein statistics, and the structure is frozen at every temperature. Anharmonicity, the long free paths of sound waves, any electrons' heat and a film's interfaces are left out.", "known_error": "It usually reads low, and it failed its check on films. For about 55 bulk oxide glasses at room temperature, it gave a median 0.8 of the measured value, and 0.65 to 1.1 for eight in ten. About a quarter of those were measured as diffusivities, which we multiplied by our own heat capacities. For 19 oxide and nitride films the median was 0.8 too, but that range was 0.5 to 1.6, and it predicted the changes between one laboratory's films no better than assuming none. In–Zn and In–Ga–Zn oxides read 0.45 to 0.75, and no oxide of Hf or Zr could be checked. Other temperatures are nearly unchecked, and the cold values can be much lower still, as Si₃N₄'s was at 100 K.", "cautions": ["Some of these results are doubtful; see the notes after them."], "at_300_k_w_per_m_k": 0.876, "along_x_y_and_z_at_300_k_w_per_m_k": [0.904, 0.805, 0.918], "by_temperature_w_per_m_k": {"100 K": 0.452, "150 K": 0.618, "200 K": 0.732, "250 K": 0.814, "300 K": 0.876, "400 K": 0.96, "500 K": 1.01, "600 K": 1.05}, "notes_on_the_results": {"cautions": ["In this cell, some interpolated modes away from Γ are imaginary, and are left out."]}}, "dielectric_response": {"method": "Perturbation theory in r²SCAN+rVV10 by our DFT code, on a shifted 2×2×2 mesh, with the ions' part from the harmonic modes at Γ. One soft mode can dominate that part in a cell.", "known_error": "These weren't themselves checked against measurements. In 356 oxide cells both constants were a median 2% above those of a method in VASP, whose static constant erred by about 25% against measured oxides. That one was 1.6 to 1.8 times too high for five of nine films with much La or Zr, and only 0.4 to 0.6 of the four highest measured constants, those of Nb₂O₅, SrTa₂O₆, LaLuO₃ and a bismuth borate.", "electronic_dielectric_constant": 2.34, "static_dielectric_constant": 5.2, "mean_born_charges_e": {"O": -1.67, "Si": 3.22, "Y": 3.45}}, "run_times": ["r²SCAN+rVV10 relaxation, perturbation theory with a field and Allen–Feldman sums in our DFT code (100 atoms): 468 s on 16 vCPUs (AMD EPYC)."]}